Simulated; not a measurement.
{"formula": "Ba4PdGa4", "space_group": "P4_2/nmc", "property": "Bader charges", "method": {"name": "r²SCAN, with Bader's analysis of the density", "program": "our DFT code", "known_error": "In our tests on over 100 crystals, our DFT code's and VASP's mean charges of an element differed by 0.01 e in the median, and by about 0.3 e at most, in perchlorates, where our DFT code's match a calculation with all the electrons."}, "notes": ["A Bader charge is not an oxidation state: in a salt it's usually smaller, and in an alloy it also counts how the atoms share the space.", "Our own script averages the atoms' charges, and gives any maximum of the density on a bond between two like atoms of a non-metal or metalloid to those atoms.", "The remaining notes are on the crystal's structure and ground state.", "In an intermetallic compound, boride, carbide or silicide of a transition metal, the gap in r²SCAN can be too wide as well as too narrow."], "values": {"mean_charges_e": {"Ba": 1.07, "Pd": -1.03, "Ga": -0.81}, "mean_basin_volumes_Å3": {"Ba": 33.3, "Pd": 24.7, "Ga": 33.3}}, "structure": {"origin_choice": 2, "cell": {"a": 9.425, "c": 6.553}, "sites": [["Ba", "8g", 0.25, 0.0432, 0.0829], ["Pd", "2a", 0.75, 0.25, 0.75], ["Ga", "8g", 0.25, 0.5985, 0.6115]], "relaxed_in": "r²SCAN", "starting_structure": "a calculated one from the Alexandria database"}, "ground_state": {"method": "r²SCAN", "program": "our DFT code", "energy_above_hull_meV_per_atom": 50, "magnetic_order": "none"}, "run_times": {"this_property": ["Our DFT code, r²SCAN single point with Bader charges (18 atoms, 72 k-points): 69 s on 4 vCPUs (Intel Xeon)."]}}